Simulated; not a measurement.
{"formula": "ScPt2In", "space_group": "Fm-3m", "property": "electron–phonon coupling and superconductivity", "method": {"name": "An attempt at harmonic phonons and their coupling to the electrons by linear response in PBEsol, with spin–orbit coupling", "program": "dft", "known_error": "In our tests on 11 heavy superconductors it gave 0.4 to 3.4 times the measured transition temperatures, and typically 0.8 times."}, "notes": ["The second relaxation has no spin–orbit coupling.", "It's in PBEsol since we don't run r²SCAN's linear response with spin–orbit coupling.", "The remaining notes are on the crystal's structure and ground state.", "A real form can lie above another if it is made at high pressure or temperature. DFT can also misrank two forms, as r²SCAN puts rutile above anatase, and hcp Co above bcc."], "values": {"electron_phonon_coupling_lambda": null, "superconducting_temperature_K": null}, "structure": {"cell": {"a": 6.547}, "sites": [["Sc", "4a", 0, 0, 0], ["Pt", "8c", 0.25, 0.25, 0.25], ["In", "4b", 0.5, 0.5, 0.5]], "relaxed_in": "r²SCAN", "starting_structure": "a calculated one from the Materials Project"}, "ground_state": {"method": "r²SCAN", "program": "dft", "energy_above_hull_meV_per_atom": 12, "magnetic_order": "none"}, "notes_on_the_results": {"notes": ["No value is given. In PBEsol it has an imaginary harmonic phonon, of 2.5i meV at q = (0.67, 0.67, 0) in the reciprocal axes of the cell that is given. The crystal may distort, or be held by its atoms' own motion, or the functional may be wrong. A mode this small can also come from too few k-points. In that phonon, Pt has 66% of the atoms' mean square displacement, In 21% and Sc 13%. Of the mean square motion between Pt and its nearest neighbours (In and Sc), 3% is along the bonds and the rest across them. For the linear response, the crystal was first relaxed again in PBEsol, where its volume is 1.9% smaller.", "The remaining notes are on the crystal's structure and ground state.", "The crystal lies 12 meV per atom above another structure of this formula, one from our own calculations in space group Pmma."]}, "run_times": {"this_property": ["PBEsol single point (4 atoms, 5×5×5 k-mesh): 3 s on 4 vCPUs (Intel Xeon Platinum 8488C).", "PBEsol relaxation, 2 runs (4 atoms, 4 steps): 9 s (8×8×8 k-mesh) and 11 s (15×15×15 k-mesh) on 4 vCPUs (Intel Xeon).", "PBEsol+SOC DFPT electron–phonon coupling with its ground state, Boltzmann resistivity and Eliashberg equations, stopped early after an imaginary phonon (4 atoms, 9×9×9 k-mesh, 3×3×3 q-mesh): 52 s on 60 vCPUs (AMD EPYC).", "Together these used 54 vCPU-minutes."]}}